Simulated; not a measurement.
{"formula": "RhSi3As2", "space_group": "P1", "property": "Bader charges", "method": {"name": "r²SCAN, with Bader's analysis of the density", "program": "our DFT code", "known_error": "In our tests on over 100 crystals, our DFT code's and VASP's mean charges of an element differed by 0.01 e in the median, and by about 0.3 e at most, in perchlorates, where our DFT code's match a calculation with all the electrons."}, "notes": ["Sites are numbered by element in the order of the structure's list, and are given only where an element's atoms differ by 0.05 e or more.", "A Bader charge is not an oxidation state: in a salt it's usually smaller, and in an alloy it also counts how the atoms share the space.", "Our own script averages the atoms' charges, and gives any maximum of the density on a bond between two like atoms of a non-metal or metalloid to those atoms."], "values": {"mean_charges_e": {"Rh": -0.78, "Si": 0.9, "As": -0.96}, "charges_of_unlike_sites_e": {"Rh1": -0.81, "Rh2": -0.76, "Si1": 1.1, "Si2": 0.85, "Si3": 0.99, "Si4": 0.85, "Si5": 0.4, "Si6": 1.23, "As1": -1.01, "As2": -1.05, "As3": -0.87, "As4": -0.92}, "mean_basin_volumes_Å3": {"Rh": 19.2, "Si": 14.0, "As": 23.5}}, "structure": {"cell": {"a": 5.244, "b": 5.693, "c": 7.748, "alpha": 95.5, "beta": 92.98, "gamma": 109.57}, "sites": [["Rh", "1a", 0, 0, 0], ["Rh", "1a", 0.1199, 0.2447, 0.3812], ["Si", "1a", 0.1827, 0.7357, 0.8247], ["Si", "1a", 0.3384, 0.0161, 0.2134], ["Si", "1a", 0.4621, 0.2827, 0.6188], ["Si", "1a", 0.7131, 0.6145, 0.0749], ["Si", "1a", 0.7811, 0.2516, 0.1603], ["Si", "1a", 0.8212, 0.8881, 0.4824], ["As", "1a", 0.3144, 0.3939, 0.889], ["As", "1a", 0.4284, 0.6604, 0.2974], ["As", "1a", 0.6249, 0.9789, 0.7437], ["As", "1a", 0.9144, 0.5305, 0.5597]], "relaxed_in": "r²SCAN", "starting_structure": "a calculated one from the Alexandria database"}, "ground_state": {"method": "r²SCAN", "program": "our DFT code", "energy_above_hull_meV_per_atom": 77, "magnetic_order": "none"}, "notes_on_the_results": {"notes": ["The remaining notes are on the crystal's structure and ground state.", "At its size, the gap in r²SCAN is typically 20 to 40% too narrow, by our tests, and can be under half the real one."]}, "run_times": {"this_property": ["Our DFT code, r²SCAN single point with Bader charges (12 atoms, 196 k-points): 23 s on 16 vCPUs (AMD EPYC)."]}}